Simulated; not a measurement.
{"formula": "RhIrCl6", "space_group": "C2", "property": "effective masses", "method": {"name": "r²SCAN+rVV10 without spin–orbit coupling or phonons, as the bare bands' conductivity masses, averaged over each edge's carriers at 300 K", "program": "The DFT code and BoltzTraP2 26.3.1"}, "notes": ["The layers lie in the ab plane.", "A carrier's mass is the harmonic mean over directions.", "The distance to the next band is the least at one k-point, among the states within 0.1 eV of the edge.", "Spin–orbit coupling on its heavy atoms can change the masses markedly.", "Coordinates of k are in the reciprocal axes of the conventional cell.", "The remaining notes are on the crystal's structure and ground state.", "In our tests on compounds of Rh, Ir, Pd, Pt or Au with oxygen or a halogen, the gap in r²SCAN+rVV10 was typically 30 to 50% narrower than HSE06's, which may itself be too wide.", "With spin–orbit coupling a gap in r²SCAN+rVV10 is usually too narrow, so it needn't be nearer the real one than the gap without."], "caution": "Some of these results are doubtful; see the notes after them.", "structure": {"cell": {"a": 5.995, "b": 10.386, "c": 5.96, "beta": 108.66}, "sites": [["Rh", "2a", 0, 0, 0], ["Ir", "2a", 0, 0.6668, 0], ["Cl", "4c", 0.2238, 0.8333, 0.2324], ["Cl", "4c", 0.2476, 0.508, 0.2307], ["Cl", "4c", 0.2479, 0.1588, 0.2308]], "relaxed_in": "r²SCAN+rVV10", "starting_structure": "a calculated one from the Open Quantum Materials Database"}, "values": {"electron_mass_mₑ": 3.1, "electron_masses_by_direction_mₑ": {"at 4° from [101]": 1.3, "along b": 6.6, "at 3° from [10−1]": 19}, "electron_mass_within_layers_mₑ": 5.0, "electron_density_of_states_mass_mₑ": 5.7, "effective_density_of_conduction_states_at_300_K_per_cm3": 3.4e+20, "conduction_bottom_at": "zone-boundary point k = (0, 1, 0.5)", "distance_to_the_next_conduction_band_eV": 0.1, "hole_mass_mₑ": 2.9, "hole_masses_by_direction_mₑ": {"at 13° from [10−1]": 2.2, "along b": 3.1, "at 14° from [101]": 3.9}, "hole_mass_within_layers_mₑ": 2.6, "hole_density_of_states_mass_mₑ": 3.1, "effective_density_of_valence_states_at_300_K_per_cm3": 1.4e+20, "valence_top_at": "zone-boundary point k = (0, 1, 0)", "distance_to_the_next_valence_band_eV": 0.09}, "ground_state": {"method": "r²SCAN+rVV10", "program": "dft", "energy_above_hull_meV_per_atom": 0, "magnetic_order": "none"}, "notes_on_the_results": {"on_the_method": {"known_error": "We have no test on bands as narrow as its electrons', whose masses depend strongly on the functional, and whose real carriers often hop as small polarons."}}, "run_times": {"this_property": ["r²SCAN+rVV10 single point with band energies, 5 runs (8 atoms, 60 k-points): from 4 s (bands at 94 k-points) to 13 s (bands at 257 k-points) on 16 vCPUs, summing to 46 s.", "r²SCAN+rVV10 single point with band energies (8 atoms, 60 k-points, bands at 1 k-point): 15 s on 4 vCPUs (Intel Xeon).", "BoltzTraP2, band interpolation and Boltzmann transport (8 atoms, 5 bands, 610 irreducible k-points): 8 s on 4 vCPUs (Intel Xeon).", "Together these used 14 vCPU-minutes."]}}